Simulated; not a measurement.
{"formula": "In2AsP", "space_group": "I-42d", "property": "point defect", "of": {"defect": "Sn on In's site"}, "method": {"name": "HSE06 supercell at one k-point, with the atoms held where r²SCAN+rVV10 left them after a search in PBEsol, and corrected for its size", "program": "VASP 6.6.1, with our DFT code for the band gap and the permittivities, and pydefect 0.10.1 for the correction", "known_error": "Twenty donors' levels were 0.13 eV from measured ones on average, but the eight deeper than 0.1 eV were 0.3 off and the worst 1.2."}, "notes": ["Charges from +1 to −1 were calculated, in a supercell of 48 atoms whose images lie 11.2 Å apart. There, at one mean-value k-point, away from Γ, VASP relaxed nine defect structures with PBEsol, and then, with r²SCAN+rVV10, the best at each charge that the defect held. A relaxation stops, often at its first step in the second functional, once it is predicted to gain under 4 meV more in the first or 8 meV in the second, and that gain is counted. One that runs out of steps may have up to 50 meV left. The size correction (after Kumagai and Oba) uses a static permittivity of 13.9.", "A DX centre isn't ruled out, since the search has missed that deep state of charge −1 in other such donors. Only the nearest neighbours are listed, so longer bonds may be left out.", "A shallow level's depth isn't the hybrid's own, since the model takes its mass and permittivity from the study in r²SCAN."], "caution": "The crystal's structure or ground state is in some doubt; see the notes after the results.", "values": {"host_band_gap_eV": 0.91, "stable_charges": [1, 0], "transition_levels": [{"charges": "+1/0", "above_valence_band_eV": 0.91, "below_conduction_band_eV": 0.0, "kind": "shallow donor"}]}, "structure": {"cell": {"a": 5.984, "c": 11.958}, "sites": [["In", "8d", 0.2606, 0.25, 0.125], ["As", "4a", 0, 0, 0], ["P", "4b", 0, 0, 0.5]], "relaxed_in": "r²SCAN+rVV10", "starting_structure": "a calculated one from the Alexandria database"}, "ground_state": {"method": "r²SCAN+rVV10", "program": "our DFT code", "energy_above_hull_meV_per_atom": 2, "magnetic_order": "none"}, "notes_on_the_results": {"notes": ["VASP then ran HSE06 on two of the defect's structures and on the perfect cell, with the atoms held. Those are the states that were stable in r²SCAN or might become so, and the hybrid hasn't tested any other charge. The valence-band top is the perfect cell's highest level, moved by r²SCAN's step from its k-point to the true top, and the gap of 0.9 eV is HSE06's by our DFT code.", "As the Fermi level rises through the gap, the defect's charge goes from +1 to 0. (+1/0) is shallow: no deeper state of its electron was found, and a hydrogen-like model with a calculated band mass of 0.069 free-electron masses binds it by under 0.01 eV. No negative state was found to be stable in the gap.", "Counting from the valence-band top, the study from r²SCAN+rVV10's energies, in the same gap, has (+1/0) shallow, under 0.01 eV from the conduction-band bottom by a hydrogen-like model.", "At a charge of +1, it has 2 P at 2.53 Å and 2 As at 2.62 Å, where In had 2 P at 2.55 Å and 2 As at 2.63 Å.", "The remaining notes are on the crystal's structure and ground state.", "At its size, the gap in r²SCAN+rVV10 is typically 20 to 40% too narrow, by our tests, and can be under half the real one."]}, "run_times": {"this_property": ["Our DFT code, r²SCAN single point, 2 runs (8 atoms): 8 s (75 k-points) and 11 s (200 k-points) on 4 vCPUs (AMD EPYC).", "Our DFT code, r²SCAN single point with band energies, 3 runs (8 atoms): from 8 s (147 k-points, bands at 3 k-points) to 22 s (147 k-points, bands at 70 k-points) on 4 vCPUs (AMD EPYC), summing to 42 s.", "Our DFT code, HSE06 single point (8 atoms, 75 k-points): 27 s on 16 vCPUs (AMD EPYC).", "Our DFT code, r²SCAN DFPT Γ-point phonons, permittivity and Born charges with their ground state (8 atoms, 200 k-points, further k-points of its own for the field's response): 44 s on 16 vCPUs (AMD EPYC).", "pydefect, finite-size charge corrections, 10 runs: 2 to 4 s each on 4 vCPUs, summing to 26 s.", "Its runs, timed or not, include those on the perfect crystal, and the semilocal search for the defect's structures."]}}